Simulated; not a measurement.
{"formula": "Na2Zn3(SeO3)4", "space_group": "C2/c", "property": "relaxed structure and ground state", "method": {"name": "vdW-DF-cx", "program": "VASP 6.6.1", "in_general": "The crystal is relaxed with density functional theory in VASP, a plane-wave PAW code, using vdW-DF-cx, a nonlocal van der Waals functional, with spin. DFT starts from a learned potential's guess (PET-MAD or PET-OMat) where that lies near the starting structure, and from the starting structure too where the guess goes far. A few collinear magnetic orders are tried wherever a moment survives, and the relaxation keeps the starting symmetry unless such an order lowers it. All this is at 0 K, for perfectly ordered crystals, without zero-point energy, spin–orbit coupling or a Hubbard U. VASP gives the energies, forces and stresses, and our own optimiser moves the atoms and the cell, with the stress corrected for the finite cutoff."}, "values": {"volume_Å3_per_atom": 14.19, "density_g_per_cm3": 4.18, "formation_energy_eV_per_atom": -1.245, "band_gap_eV": 3.57, "least_direct_gap_eV": 3.68, "magnetic_order": "none"}, "structure": {"cell": {"a": 12.168, "b": 6.673, "c": 14.684, "beta": 90.39}, "sites": [["Na", "8f", 0.124, 0.1397, 0.4621], ["Zn", "4e", 0, 0.227, 0.25], ["Zn", "8f", 0.0095, 0.3136, 0.8677], ["Se", "8f", 0.1418, 0.3258, 0.0691], ["Se", "8f", 0.1841, 0.1038, 0.7309], ["O", "8f", 0.028, 0.3979, 0.1398], ["O", "8f", 0.0688, 0.2068, 0.9836], ["O", "8f", 0.0968, 0.0876, 0.6375], ["O", "8f", 0.1308, 0.3154, 0.7816], ["O", "8f", 0.1313, 0.0908, 0.2967], ["O", "8f", 0.1782, 0.4525, 0.5253]], "relaxed_in": "vdW-DF-cx", "starting_structure": "a measured one from the Crystallography Open Database", "before_relaxation": {"space_group": "C2/c", "cell": {"a": 12.141, "b": 6.731, "c": 14.552, "beta": 90.17}, "sites": [["Na", "8f", 0.1274, 0.1345, 0.463], ["Zn", "4e", 0, 0.2201, 0.25], ["Zn", "8f", 0.005, 0.3173, 0.8678], ["Se", "8f", 0.1392, 0.3296, 0.0681], ["Se", "8f", 0.1821, 0.1061, 0.7315], ["O", "8f", 0.0286, 0.393, 0.1397], ["O", "8f", 0.0703, 0.2133, 0.9828], ["O", "8f", 0.1, 0.0855, 0.6373], ["O", "8f", 0.1248, 0.3113, 0.7776], ["O", "8f", 0.1312, 0.0825, 0.2971], ["O", "8f", 0.1694, 0.4487, 0.5275]]}}, "measured": ["Measured at 293 K: a = 12.141 Å, b = 6.731 Å, c = 14.552 Å and β = 90.17° (Lü et al., Journal of Solid State Chemistry, 2016; COD 1560651). The relaxed volume is 0.3% larger. In the measured cell, the relaxed fractional coordinates put every atom within 0.12 Å of its measured place."], "notes_on_the_results": {"notes": ["Relaxed Na₂Zn₃(SeO₃)₄: space group C2/c, 42 atoms in the primitive cell, 14.19 Å³ per atom, 4.18 g/cm³", "Neighbours: Na has 7 O at 2.38 to 2.93 Å [1 more O at 3.41 Å]. Zn1 has 4 O (2 at 1.96 and 2 at 2.01 Å) [ZnO₄ tetrahedron, angles 97 to 125°]. Zn2 has 5 O (4 at 1.95 to 1.99 and 1 at 2.77 Å) [1 more O at 2.93 Å]. Se1 and Se2 have 3 O at 1.67 to 1.80 Å [SeO₃ trigonal pyramid]. O1 has 1 Se at 1.80 Å, 2 Zn at 1.98 and 2.01 Å and 1 Na at 2.93 Å. O2 has 1 Se at 1.73 Å, 1 Zn at 1.98 Å (Se–O–Zn 130°) and 2 Na at 2.43 and 2.52 Å. O3 and O5 have 1 Se at 1.73 to 1.74 Å, 1 Zn at 1.96 to 1.99 Å (Se–O–Zn 112 to 117°) and 1 Na at 2.45 to 2.62 Å. O4 has 1 Se at 1.72 Å and 2 Zn at 1.95 and 2.77 Å. O6 has 1 Se at 1.67 Å and 2 Na at 2.38 and 2.49 Å. The shortest Zn–Se distance is 3.09 Å, Na–Zn 3.21 Å, Zn–Zn 3.46 Å and Na–Na 3.57 Å.", "Formation energy: −1.245 eV per atom, from bcc Na (space group Im-3m), hcp Zn (space group P6_3/mmc), trigonal Se (space group P3_121) and O₂ molecules.", "Magnetism: no moments survive from a start with parallel spins.", "Band gap (vdW-DF-cx): 3.57 eV, indirect, from the zone-boundary point k = (1, 0, 0) to a point near k = (0, 0.22, 0). The least direct gap is 3.68 eV, at a point near k = (0.88, 0, −0.3). Here k is in the reciprocal axes of the conventional cell."]}, "run_times": {"this_calculation": ["The learned potential PET-MAD, first guess at the structure, which DFT may not use (42 atoms): 13 s on 4 vCPUs (Intel Xeon).", "VASP, vdW-DF-cx single point, 2 runs (42 atoms): 2.3 min (9 k-points, spin-polarised, light settings) and 5.9 min (50 k-points) on 32 vCPUs (Intel Xeon).", "The learned potential PET-OMat, finite-difference Hessian to precondition DFT's relaxation (42 atoms): 13 s on 4 vCPUs (Intel Xeon).", "VASP, vdW-DF-cx relaxation (42 atoms, 9 k-points, 4 steps): 6.0 min on 32 vCPUs (AMD EPYC).", "VASP, vdW-DF-cx single point with band energies (42 atoms, 16 k-points, bands at 120 k-points): 48 min on 32 vCPUs (Intel Xeon).", "Together these used 33 vCPU-hours."]}}